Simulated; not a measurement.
{"formula": "KSbS2", "space_group": "C2/c", "property": "relaxed structure and formation energy", "method": {"name": "r²SCAN+rVV10", "program": "dft", "known_error": "On compounds with a large volume per atom in our tests, it missed measured formation enthalpies by 0.06 eV per atom and volumes by 1.7% on average. Its competing phases and elements may have used any of our builds. Put on one zero, their energies agreed within 0.13 meV per atom in nine of ten, but about one magnetic run in fifty ended in another state."}, "notes": ["A learned potential took the relaxation's first steps, and DFT finished it. No distortion of lower symmetry was looked for, except any that an order of spins or orbitals brings, so the crystal may be unstable against one.", "The values with spin–orbit coupling rest on a further run, with no atom moved. All the others leave it out.", "The hull is built from a list of measured and predicted phases of these elements, in the same method. Most of those were relaxed by a learned potential and then loosely by DFT, which in a few left the potential's cell as it was.", "The formation energy is relative to bcc K, rhombohedral Sb and orthorhombic S₈.", "The gap in r²SCAN+rVV10 is typically 20 to 30% too narrow, by our tests."], "structure": {"cell": {"a": 8.845, "b": 8.908, "c": 6.871, "beta": 122.15}, "sites": [["K", "4e", 0, 0.14, 0.25], ["Sb", "4e", 0, 0.5962, 0.25], ["S", "8f", 0.2037, 0.425, 0.2235]], "relaxed_in": "r²SCAN+rVV10", "before_relaxation": {"source": "a calculated one from the Materials Project", "space_group": "C2/c", "cell": {"a": 8.864, "b": 9.204, "c": 6.911, "beta": 122.04}, "sites": [["K", "4e", 0, 0.1432, 0.25], ["Sb", "4e", 0, 0.5913, 0.25], ["S", "8f", 0.2031, 0.426, 0.222]]}}, "values": {"formation_energy_eV_per_atom": -0.87, "energy_above_hull_meV_per_atom": 0, "cohesive_energy_eV_per_atom": 3.34, "band_gap_eV": 1.7, "gap_is_direct": false, "least_direct_gap_eV": 1.78, "density_g_per_cm3": 3.26, "volume_Å3_per_atom": 28.65, "magnetic_order": "none", "formation_energy_with_spin_orbit_eV_per_atom": -0.864, "band_gap_with_spin_orbit_eV": 1.66, "least_direct_gap_with_spin_orbit_eV": 1.66, "dimensions_of_bonding": 3, "is_polar": false, "nearest_neighbours_Å": {"Sb–S": 2.44, "K–S": 3.17}, "neighbours": {"K": "6 S (4 at 3.17 and 2 at 3.19 Å)", "Sb": "4 S (2 at 2.44 and 2 at 2.76 Å, the nearest two 103° apart) [SbS₄, all to one side, with angles of 85, 90, 103 and 172°]", "S": "2 Sb at 2.44 and 2.76 Å (95° apart) and 3 K (2 at 3.17 and 1 at 3.19 Å)"}, "shortest_distances_of_other_pairs_Å": {"Sb–Sb": 3.84}, "lowest_mixture_of_other_formulas": [{"formula": "K2Sb4S7", "space_group": "C2/c", "share_of_atoms": 0.65, "formation_energy_eV_per_atom": -0.669, "structure_is_from": "the Materials Project"}, {"formula": "K3SbS3", "space_group": "P2_13", "share_of_atoms": 0.35, "formation_energy_eV_per_atom": -1.173, "structure_is_from": "the Materials Project"}], "energy_above_that_mixture_meV_per_atom": -24}, "measured": ["Measured: band gap 1.67 eV (polycrystal, 300 K, database entry flagged as not calculated).", "Measured: density 3.26 g/cm³ (monoclinic, X-ray density).", "Measured: density 3.19 g/cm³ (direct density measurement)."], "notes_on_the_results": {"notes": ["Through its 4 S, Sb shares edges with 2 Sb. That count leaves out K.", "Another structure of this formula, one built by analogy with a form of RbSbS₂, in space group P-1, is level with the crystal, and its volume is about 6% smaller.", "The relaxed crystal is itself among the listed phases, one from the Materials Project, and the Materials Project or the COD lists a sample in its space group.", "No moments survive from a start with parallel spins.", "The band gap is indirect, from the zone-boundary point k = (0, 1, 0) to a point near k = (0.03, 1, −0.25). At their nearest, the two edges' k-points lie 0.26 Å⁻¹ apart. The least direct gap lies at the zone-boundary point k = (0, 1, 0). Here k is in the reciprocal axes of the conventional cell."]}, "run_times": {"relaxation_and_ground_state": ["r²SCAN+rVV10 single point, 3 runs (8 atoms): from 5 s (32 k-points) to 14 s (175 k-points) on 4 vCPUs (AMD EPYC), summing to 29 s.", "r²SCAN+rVV10 relaxation (8 atoms, 36 k-points, 7 steps): 15 s on 4 vCPUs (AMD EPYC).", "r²SCAN+rVV10 single point with band energies (8 atoms, 36 k-points, bands at 98 k-points): 7 s on 16 vCPUs (AMD EPYC).", "r²SCAN+rVV10 single point with band energies, 5 runs (8 atoms, 36 k-points): from 8 s (bands at 10 k-points) to 13 s (bands at 30 k-points) on 4 vCPUs (AMD EPYC), summing to 46 s.", "r²SCAN+rVV10+SOC single point with band energies (8 atoms, 32 k-points, bands at 12 k-points): 7 s on 16 vCPUs (AMD EPYC).", "Together these used 9.7 vCPU-minutes."]}}